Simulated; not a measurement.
{"formula": "K3Ta2AsSe11", "space_group": "Cc", "property": "relaxed structure and ground state", "method": {"name": "PBEsol", "program": "VASP 6.6.1", "in_general": "The crystal is relaxed with density functional theory in VASP, a plane-wave PAW code, using PBEsol, a GGA functional, with spin. DFT starts from a learned potential's guess (PET-MAD or PET-OMat) where that lies near the starting structure, and from the starting structure too where the guess goes far. A few collinear magnetic orders are tried wherever a moment survives, and the relaxation keeps the starting symmetry unless such an order lowers it. All this is at 0 K, for perfectly ordered crystals, without zero-point energy, spin–orbit coupling, a Hubbard U or long-range dispersion forces. VASP gives the energies, forces and stresses, and our own optimiser moves the atoms and the cell, with the stress corrected for the finite cutoff."}, "structure": {"cell": {"a": 14.79, "b": 13.003, "c": 9.774, "beta": 99.12}, "sites": [["K", "4a", 0, 0.0695, 0], ["K", "4a", 0.1156, 0.4164, 0.7599], ["K", "4a", 0.2448, 0.0709, 0.6557], ["Ta", "4a", 0.2007, 0.2282, 0.2705], ["Ta", "4a", 0.382, 0.2988, 0.0804], ["As", "4a", 0.4657, 0.1632, 0.8041], ["Se", "4a", 0.037, 0.1672, 0.6668], ["Se", "4a", 0.0852, 0.3117, 0.0781], ["Se", "4a", 0.1175, 0.3448, 0.4307], ["Se", "4a", 0.1292, 0.0754, 0.3294], ["Se", "4a", 0.2063, 0.206, 0.0059], ["Se", "4a", 0.295, 0.4693, 0.0241], ["Se", "4a", 0.3052, 0.4056, 0.2542], ["Se", "4a", 0.3319, 0.2495, 0.4818], ["Se", "4a", 0.3702, 0.1592, 0.2837], ["Se", "4a", 0.3965, 0.3283, 0.8207], ["Se", "4a", 0.3875, 0.1034, -0.0022]], "relaxed_in": "PBEsol", "starting_structure": "a measured one from the Crystallography Open Database", "before_relaxation": {"space_group": "Cc", "cell": {"a": 14.924, "b": 12.938, "c": 9.943, "beta": 100.32}, "sites": [["K", "4a", 0, 0.0675, 0], ["K", "4a", 0.1196, 0.4193, 0.7515], ["K", "4a", 0.2468, 0.0768, 0.6657], ["Ta", "4a", 0.2014, 0.2274, 0.272], ["Ta", "4a", 0.3861, 0.2904, 0.0871], ["As", "4a", 0.4651, 0.1494, 0.818], ["Se", "4a", 0.0383, 0.1704, 0.6733], ["Se", "4a", 0.0902, 0.3098, 0.0718], ["Se", "4a", 0.1208, 0.3481, 0.4265], ["Se", "4a", 0.1297, 0.0765, 0.3289], ["Se", "4a", 0.2062, 0.2015, 0.0126], ["Se", "4a", 0.3006, 0.4625, 0.0241], ["Se", "4a", 0.3089, 0.4046, 0.2488], ["Se", "4a", 0.3337, 0.2471, 0.4821], ["Se", "4a", 0.3703, 0.1554, 0.2944], ["Se", "4a", 0.3952, 0.3136, 0.828], ["Se", "4a", 0.4006, 0.0925, 0.0125]]}}, "values": {"volume_Å3_per_atom": 27.29, "density_g_per_cm3": 5.09, "formation_energy_eV_per_atom": -0.712, "band_gap_eV": 1.06, "least_direct_gap_eV": 1.14, "magnetic_order": "none"}, "measured": ["Measured at an unlisted temperature: a = 14.924 Å, b = 12.938 Å, c = 9.943 Å and β = 100.32° (Do and Kanatzidis, Journal of Alloys and Compounds 381, 41, 2004; COD 1536479). The relaxed volume is 1.7% smaller. In the measured cell, the relaxed fractional coordinates put every atom within 0.23 Å of its measured place. One K atom's nearest As in the measured crystal lies at 3.47 Å, and in the relaxed one those two lie 3.57 Å apart. One Se atom's nearest Se in the measured crystal lies at 2.38 Å, and in the relaxed one those two lie 2.45 Å apart. Either the calculation or the measurement may be at fault, since published coordinates are often much less sure than the cell."], "notes_on_the_results": {"notes": ["Relaxed K₃Ta₂AsSe₁₁: space group Cc, 34 atoms in the primitive cell, 27.29 Å³ per atom, 5.09 g/cm³", "Neighbours: K1 has 11 Se at 3.32 to 3.93 Å [1 more Se at 4.39 Å]. K2 has 11 Se at 3.35 to 4.06 Å and 1 As at 3.96 Å [1 more Se at 4.26 Å]. K3 has 9 Se at 3.22 to 3.97 Å and 1 As at 3.57 Å [1 more Se at 4.21 Å]. Ta1 and Ta2 have 7 Se at 2.36 to 2.85 Å [distorted TaSe₇ pentagonal bipyramid]. As has 3 Se (2 at 2.39 and 1 at 2.49 Å) and 2 K at 3.57 and 3.96 Å. Se1 and Se4 have 1 Ta at 2.36 Å and 4 K at 3.22 to 3.62 Å. Se2 has 1 Se at 2.45 Å, 1 Ta at 2.57 Å (Se–Se–Ta 63°) and 3 K (1 at 3.43, 1 at 3.49 and 1 at 3.95 Å). Se3 has 1 As at 2.39 Å, 1 Ta at 2.62 Å (As–Se–Ta 99°) and 2 K at 3.35 and 3.52 Å. Se5 has 1 Se at 2.45 Å, 2 Ta at 2.62 and 2.85 Å and 4 K at 3.52 to 3.97 Å. Se6 and Se8 have 1 Se at 2.38 to 2.41 Å, 1 Ta at 2.58 to 2.61 Å (Se–Se–Ta 63°) and 2 K at 3.26 to 3.47 Å. Se7 has 1 Se at 2.38 Å, 2 Ta at 2.59 and 2.79 Å and 2 K at 3.46 and 3.64 Å. Se9 has 2 Se at 2.41 and 2.94 Å, 2 Ta at 2.65 and 2.72 Å and 2 K at 3.64 and 3.80 Å. Se10 has 1 As at 2.39 Å, 1 Ta at 2.61 Å (As–Se–Ta 92°) and 2 K at 3.80 and 3.93 Å. Se11 has 1 As at 2.49 Å, 1 Ta at 2.67 Å, 2 Se at 2.94 and 3.01 Å and 3 K (1 at 3.61, 1 at 3.68 and 1 at 3.91 Å). The shortest Ta–Ta distance is 3.61 Å.", "Formation energy: −0.712 eV per atom, from bcc K (space group Im-3m), bcc Ta (space group Im-3m), grey As (space group R-3m) and trigonal Se (space group P3_121).", "Magnetism: no moments survive from a start with parallel spins.", "Band gap (PBEsol): 1.06 eV, indirect, from a point near k = (0, 0.6, 0) to a point near k = (0.8, 0, −0.58). The least direct gap is 1.14 eV, at a point near k = (0.69, 0.08, 0.37). Here k is in the reciprocal axes of the conventional cell."]}, "run_times": {"this_calculation": ["The learned potential PET-MAD, first guess at the structure, which DFT may not use (34 atoms): 11 s on 4 vCPUs (Intel Xeon).", "VASP, PBEsol single point, 2 runs (34 atoms): 2.8 min (9 k-points, spin-polarised, light settings) and 3.3 min (24 k-points) on 32 vCPUs.", "The learned potential PET-OMat, finite-difference Hessian to precondition DFT's relaxation (34 atoms): 14 s on 4 vCPUs (Intel Xeon).", "VASP, PBEsol relaxation (34 atoms, 9 k-points, 6 steps): 6.2 min on 32 vCPUs (Intel Xeon).", "VASP, PBEsol single point with band energies (34 atoms, 12 k-points, bands at 130 k-points): 19 min on 32 vCPUs (Intel Xeon).", "Together these used 17 vCPU-hours."]}}